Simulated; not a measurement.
{"formula": "Pd2Ge", "space_group": "P4/nmm", "property": "band gap", "method": {"name": "HSE06, without phonons or spin–orbit coupling", "program": "dft", "known_error": "In our tests HSE06 closed several narrow gaps, of up to 0.3 eV, and an optical one of 0.75 eV. A zero can also be false where the real crystal has a lower symmetry."}, "values": {"band_gap_eV": 0.0}, "structure": {"origin_choice": 2, "cell": {"a": 3.806, "c": 6.412}, "sites": [["Pd", "2a", 0.75, 0.25, 0], ["Pd", "2c", 0.25, 0.25, 0.3661], ["Ge", "2c", 0.25, 0.25, 0.7414]], "relaxed_in": "r²SCAN", "starting_structure": "a calculated one from the Alexandria database"}, "ground_state": {"method": "r²SCAN", "program": "dft", "energy_above_hull_meV_per_atom": 47, "band_gap_eV": 0.0, "magnetic_order": "none"}, "notes_on_the_results": {"notes": ["The remaining notes are on the crystal's structure and ground state.", "The crystal lies 47 meV per atom above another structure of this formula, one from the Materials Project in space group P-62m."]}, "run_times": {"this_property": ["HSE06 single point with band energies (6 atoms, 245 k-points, bands at 4 k-points): 16 s on 16 vCPUs (AMD EPYC)."]}}